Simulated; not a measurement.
{"title": "HF breaking the Si–O back bond of (*O)₂SiF₂, with a second HF as the proton's relay, on α-cristobalite SiO₂(101) with 4.9 single silanols per nm² (after 1 HF)", "sort": "cleavage of a back bond", "process": "chemical etching, by neutral molecules or atoms in a vacuum, with no ions, light or solvent", "equation": "(*O)₂SiF₂ + HF(g) + HF(g) → (*O)SiF₃ + *OH + HF(g)", "notation": "A star marks an atom that is bound to the rest of the solid, a dot a dangling bond, and (g) one molecule or atom in the gas.", "surface": "α-cristobalite SiO₂(101) with 4.9 single silanols per nm². On the reacting Si atom, F took the place of OH. The surface had already been through (*O)₃SiF + HF(g) → (*O)₂SiF₂ + *OH. Each earlier step gave the lowest such product that a search found, whatever its barrier.", "molecules": ["HF, hydrogen fluoride"], "series": [{"series": "A molecule breaks one of a surface atom's bonds (the etchant: HF; the surface: α-cristobalite SiO₂(101) with 4.9 single silanols per nm²; the site: 1; the bond: to *O (a back bond); the atom's end groups: F₂; the atom's bonds to the solid: 2; the earlier steps: 1 × HF)", "what_changes": "the proton's relay", "here": "HF"}, {"series": "A molecule breaks one of a surface atom's bonds (the etchant: HF; the proton's relay: HF; the atom's end groups: F₂; the atom's bonds to the solid: 2; the earlier steps: 1 × HF; the kind of bond: one to the solid)", "what_changes": "the surface and its site, and where an atom has unlike bonds the one that breaks", "here": "α-cristobalite SiO₂(101) with 4.9 single silanols per nm²; site 1; (*O)₂SiF₂; bond to *O (a back bond)"}, {"series": "A molecule breaks one of a surface atom's bonds (the etchant: HF; the proton's relay: HF; the surface: α-cristobalite SiO₂(101) with 4.9 single silanols per nm²; the site: 1; the atom's end groups at first: F; the kind of bond: one to the solid; the earlier steps' gas: HF)", "what_changes": "the number of earlier steps on that atom", "here": "1, (*O)₂SiF₂, bond to *O (a back bond)"}], "method": {"slab": "The slab was cut from the bulk crystal, with two sheets of tetrahedra. Its lowest layers are held at the bulk's places, and their cut bonds are capped with H. Its top was annealed with the learned potential PET-MAD-S 1.6, and r²SCAN+rVV10 then chose among several forms. For this record DFT relaxed all but the 40 held atoms of the slab's 113 (Si₃₂H₁₆O₆₃F₂), in a periodic cell of 12.86 by 12.86 Å at 99° (1.63 nm²) that is 25 Å high.", "dft": "Plane-wave PAW DFT, with a cutoff of 570 eV (around which the plane waves fade out), the Γ point alone, Gaussian smearing of 0.01 eV and a dipole correction. Each gas is one molecule in a box, at the same cutoff. Structures were converged on r²SCAN+rVV10's own forces, to 0.03 eV/Å unless a doubt says otherwise, by our optimiser, in which a learned potential only chooses the next point. Each energy is then a single point with a search for lower electronic states, magnetic ones included. The values in HSE06-D3(BJ), rev-vdW-DF2, RPBE and ωB97M-V are such single points on r²SCAN+rVV10's structures, and not those methods' own minima or saddles. RPBE has no dispersion term, so can put a state that dispersion binds, as it does a large adsorbed molecule, far too high.", "search": "Paths were searched with the potential PET-MAD (PET-MAD-S 1.6, learned from r²SCAN without spin), with D3(BJ) added. From 2 choices of reacting atoms it relaxed 206 poses with the bonds half made, tried to climb from 27 of them to saddles, and drove the bonds from 16 other starts, and found 38 paths, repeats included. 6 of the lowest paths were then tried in DFT. The record gives one that runs downhill from the gas if there is one, and otherwise the lowest, preferring those without side reactions. Each saddle has a negative curvature in DFT, and was followed down on both sides. A lower path, or another reaction altogether, may exist. Any barrier between the gas and the path's start wasn't searched for in DFT. Beside those counts, a second search from 39 new starts, with another learned potential, offered DFT two further paths. The lowest product was also sought by a second search, from new starts. Adsorbed forms were then sought again, by 236 relaxations on PET-MAD, this time also keeping those in which a proton passes to a base. DFT relaxed none of the new forms.", "clusters": "A value “on a cluster” is the slab's in ωB97M-V, plus the named method's less ωB97M-V's on H10F4O3Si3, which is cut from each structure around the reacting atoms, with H on its 7 cut bonds. A gas is its own cluster. Those runs are the DFT code's, all-electron and scalar-relativistic, with the functionals in x2c-TZVPPall with added diffuse functions, and with no counterpoise correction. CCSD(T) is on restricted Hartree–Fock orbitals, with a frozen core and frozen natural orbitals, in x2c-TZVPPall, and MP2 adds the step to x2c-QZVPPall with diffuse functions, without extrapolating. Whatever the cluster leaves out, such as most of a molecule's binding by dispersion, stays the hybrid's. As a test of the cut, the change from r²SCAN+rVV10 to ωB97M-V in the barrier differs by 0.14 eV between cluster and slab, or 10% of that value. The lowest product has a cluster of its own, around its reacting atoms and any other changed bonds, which is cut from the surface before the step too. No test of that cut is given.", "zero_point_terms": "They are harmonic, from the vibrations of 11 atoms at and around the reacting bonds, with all the others held.", "warnings": "The optimiser's points go through the program's interface for dynamics, which can warn of a trajectory's energy whenever the search jumps to an unrelated structure. A real change of electronic state at a given structure shows against its single point, and is then listed as a doubt."}, "known_errors": ["Where 17 saddles from the same search were set against experiments, mostly for small molecules on silicon and metals, r²SCAN+rVV10's energy from the gas was off by 0.38 eV on average (70% of their mean size), and too low in 16. Against seven measured activation energies of eliminations from silanes, halodisilanes and germanes in the gas, r²SCAN+rVV10 with zero-point terms was off by 0.18 eV on average (8%), and missed our mark on the changes between like reactions (0.28 eV off, or about 100% of their mean size). On those molecules ωB97M-V (7%) and CCSD(T) (5%) met our marks. The highest step of one atom's removal didn't predict the measured activation energies of eight whole etches of Si and SiO₂, and missed our mark. Three of those, all by halogens or their atoms, had a stage for which no path to a stable product was found, and the other five were off by 0.8 eV on average (about 80%).", "In a random 44 steps with a whole barrier, a harder search from another seed moved that by a mean 0.04 eV (3%), and lowered no highest saddle by over 0.05 eV, but in two it found only a barrier 0.3 or 0.5 eV (5 or 48%) higher. Of eight with a partial or stray path, it lowered one by 1.05 eV (75% of those barriers' mean). Of 11 with no barrier, it gave a saddle in one. ", "Energies are electronic ones, extrapolated to no smearing, with no zero-point, thermal or entropy terms and no spin–orbit coupling. They hold for this slab and coverage, and the slab's size wasn't varied for this case.", "A lower adsorbed form may still lie nearby. ", "A surface that earlier steps prepared may not be in its lowest form. "], "doubts": ["Some of these results are doubtful; see the notes after them."], "reacting_bonds": {"mechanism_searched": "The reacting Si atom gains F, and the O atom from which it parts gains H. The proton goes by way of a second HF, which takes it and gives up one of its own.", "site_and_mechanism": "by a relay", "bonds_to_form": ["Si81–F114", "F116–H115", "O85–H117"], "bonds_to_break": ["F114–H115", "F116–H117", "Si81–O85"]}, "outcome": "Two saddles were found on the path.", "values": [{"quantity": "barrier", "definition": "The energy of saddle 1 less that of the adsorbed complex. It's the path's largest rise from a minimum to a later saddle. The path itself starts 0.55 eV above the latter, and no barrier between those two was calculated.", "eV": {"r²SCAN+rVV10": 1.41, "CCSD(T) on a cluster": 1.65, "HSE06-D3(BJ)": 1.56, "rev-vdW-DF2": 1.49, "RPBE": 1.69, "ωB97M-V": 1.49}, "agreement": "The slab's 4 methods with dispersion span 0.15 eV, or 11% of r²SCAN+rVV10's value.", "zero_point_term_to_add_eV": {"r²SCAN+rVV10": -0.07}}, {"quantity": "saddle's energy from the gas", "definition": "The energy of saddle 1 less that of the reactants apart. It's negative where the saddle lies below the gas's level.", "eV": {"r²SCAN+rVV10": -0.01, "CCSD(T) on a cluster": 0.45, "HSE06-D3(BJ)": 0.28, "rev-vdW-DF2": 0.19, "RPBE": 1.01, "ωB97M-V": 0.26}, "agreement": "The slab's 4 methods with dispersion lie on both sides of zero, and span 0.29 eV.", "zero_point_term_to_add_eV": {"r²SCAN+rVV10": 0.1}}, {"quantity": "reverse barrier", "definition": "The energy of saddle 1 less that of the path's end. It's the largest such rise on the way back from the path's end.", "eV": {"r²SCAN+rVV10": 0.95, "CCSD(T) on a cluster": 1.22, "HSE06-D3(BJ)": 1.01, "rev-vdW-DF2": 0.96, "RPBE": 1.26, "ωB97M-V": 1.07}, "agreement": "The slab's 4 methods with dispersion span 0.12 eV, or 13% of r²SCAN+rVV10's value.", "zero_point_term_to_add_eV": {"r²SCAN+rVV10": -0.1}}, {"quantity": "adsorption energy", "definition": "The energy of the adsorbed complex less that of the reactants apart. It's negative where the gas binds, before it reacts. Only places near the reacting sites were searched.", "eV": {"r²SCAN+rVV10": -1.43, "CCSD(T) on a cluster": -1.2, "HSE06-D3(BJ)": -1.28, "rev-vdW-DF2": -1.3, "RPBE": -0.67, "ωB97M-V": -1.23}, "agreement": "The slab's 4 methods with dispersion agree on the sign, and span 0.20 eV, or 14% of r²SCAN+rVV10's value. RPBE, without dispersion, has the same sign as r²SCAN+rVV10.", "zero_point_term_to_add_eV": {"r²SCAN+rVV10": 0.17}}, {"quantity": "reaction energy", "definition": "The energy of the products apart less that of the reactants apart. It's negative where the step releases energy. The surface after was relaxed from this path's end, and may not be in its lowest form.", "eV": {"r²SCAN+rVV10": -0.43, "CCSD(T) on a cluster": -0.31, "HSE06-D3(BJ)": -0.27, "rev-vdW-DF2": -0.3, "RPBE": -0.03, "ωB97M-V": -0.33}, "agreement": "The slab's 4 methods with dispersion agree on the sign, and span 0.16 eV, or 37% of r²SCAN+rVV10's value.", "zero_point_term_to_add_eV": {"r²SCAN+rVV10": 0.1}}, {"quantity": "reaction energy to the lowest product found", "definition": "The same equation's energy, to the lowest product of a separate search over sites and conformers, which a learned potential proposed and DFT relaxed. No path to that product was calculated. This case's series take this value. Its route or site: by a relay. In it O78 is bonded to H117 and Si54; Si81 is bonded to F114, F111, F112 and O85; F114 is bonded to Si81; H117 is bonded to O78.", "eV": {"r²SCAN+rVV10": -0.5, "CCSD(T) on a cluster": -0.43, "HSE06-D3(BJ)": -0.39, "rev-vdW-DF2": -0.44, "RPBE": -0.29, "ωB97M-V": -0.43}, "agreement": "The slab's 4 methods with dispersion agree on the sign, and span 0.11 eV, or 22% of r²SCAN+rVV10's value. RPBE, without dispersion, has the same sign as r²SCAN+rVV10."}, {"quantity": "reaction energy before anything leaves", "definition": "The energy of the path's end less that of the reactants apart.", "eV": {"r²SCAN+rVV10": -0.96, "CCSD(T) on a cluster": -0.77, "HSE06-D3(BJ)": -0.73, "rev-vdW-DF2": -0.78, "RPBE": -0.25, "ωB97M-V": -0.81}, "agreement": "The slab's 4 methods with dispersion agree on the sign, and span 0.23 eV, or 24% of r²SCAN+rVV10's value. RPBE, without dispersion, has the same sign as r²SCAN+rVV10.", "zero_point_term_to_add_eV": {"r²SCAN+rVV10": 0.19}}, {"quantity": "desorption energy of what leaves", "definition": "The energy of the products apart less that of the path's end. It includes the surface's relaxation afterwards, and no barrier to it was searched for.", "eV": {"r²SCAN+rVV10": 0.53, "CCSD(T) on a cluster": 0.46, "HSE06-D3(BJ)": 0.46, "rev-vdW-DF2": 0.48, "RPBE": 0.22, "ωB97M-V": 0.47}, "agreement": "The slab's 4 methods with dispersion agree on the sign, and span 0.07 eV, or 13% of r²SCAN+rVV10's value. RPBE, without dispersion, has the same sign as r²SCAN+rVV10.", "zero_point_term_to_add_eV": {"r²SCAN+rVV10": -0.09}}], "rate_constants": {"about": "log₁₀ of rates in s⁻¹ over one saddle at one site, by harmonic transition-state theory. Each takes its method's energies, and r²SCAN+rVV10's quantum vibrations of the atoms that the zero-point terms cover, with those under 50 cm⁻¹ raised to that. The spread is that of the methods with dispersion. It isn't the whole error, since tunnelling, other paths, anharmonic motion and the other atoms' entropy are left out. None is given where a barrier is too low for the theory, or from a molecule that the method binds by under 3kT. They haven't been checked against measurements, and aren't rates of growth or etching.", "tables": [{"of": "From the adsorbed complex over saddle 1. The molecule can desorb instead, so this doesn't rank gases by how readily they react.", "rates": [{"celsius": 25, "log10_per_second": {"r²SCAN+rVV10": -10.9, "CCSD(T) on a cluster": -14.9, "HSE06-D3(BJ)": -13.4, "rev-vdW-DF2": -12.2, "RPBE": -15.5, "ωB97M-V": -12.2}, "spread_in_decades": 4.0}, {"celsius": 250, "log10_per_second": {"r²SCAN+rVV10": -1.3, "CCSD(T) on a cluster": -3.6, "HSE06-D3(BJ)": -2.7, "rev-vdW-DF2": -2.1, "RPBE": -3.9, "ωB97M-V": -2.1}, "spread_in_decades": 2.3}, {"celsius": 600, "log10_per_second": {"r²SCAN+rVV10": 3.7, "CCSD(T) on a cluster": 2.4, "HSE06-D3(BJ)": 2.9, "rev-vdW-DF2": 3.3, "RPBE": 2.2, "ωB97M-V": 3.3}, "spread_in_decades": 1.3}]}, {"of": "Backwards from the path's end over saddle 1. The molecule can desorb instead, so this doesn't rank gases by how readily they react.", "rates": [{"celsius": 25, "log10_per_second": {"r²SCAN+rVV10": -2.8, "CCSD(T) on a cluster": -7.4, "HSE06-D3(BJ)": -3.9, "rev-vdW-DF2": -3.1, "RPBE": -8.1, "ωB97M-V": -4.9}, "spread_in_decades": 4.6}, {"celsius": 250, "log10_per_second": {"r²SCAN+rVV10": 3.1, "CCSD(T) on a cluster": 0.5, "HSE06-D3(BJ)": 2.5, "rev-vdW-DF2": 3.0, "RPBE": 0.1, "ωB97M-V": 2.0}, "spread_in_decades": 2.6}, {"celsius": 600, "log10_per_second": {"r²SCAN+rVV10": 6.2, "CCSD(T) on a cluster": 4.7, "HSE06-D3(BJ)": 5.9, "rev-vdW-DF2": 6.1, "RPBE": null, "ωB97M-V": 5.5}, "spread_in_decades": 1.5}]}]}, "states": {"about": "All of these are r²SCAN+rVV10's, unless a key names another method. An atom's number is its place in the cell, and a bonded neighbour is any atom within about 1.3 times the sum of the covalent radii, which at a saddle can be a mere contact. Energies count from the surface before the step, with any arriving gas far away. An imaginary wavenumber is from DFT's curvature along a direction that the optimiser's model gave, so its size is a lower limit. Stiff vibrations are the harmonic ones above 1300 cm⁻¹, of the atoms around the reacting bonds alone. A slab's gap and edges are those of the whole thin slab at its k-points, surface states and underside included, so they aren't the material's own. Where a molecule has no bound empty level, its LUMO is a state of its box. The dipole is the whole cell's, and is positive where its positive end is on top.", "in_order": [{"state": "the surface before the step", "is": "a minimum", "lengths_Å": {"Si81–O85": 1.6}, "bonded_neighbours_Å": {"Si81": "F112 1.57, F111 1.58, O78 1.60, O85 1.60", "O85": "Si81 1.60, Si61 1.61"}, "bader_charges_e": {"Si81": 3.39, "O85": -1.68}, "gap_eV": {"r²SCAN+rVV10": 6.63, "HSE06-D3(BJ)": 7.74}, "band_edges_from_the_vacuum_eV": {"r²SCAN+rVV10": {"highest_filled": -8.2, "lowest_empty": -1.57}, "HSE06-D3(BJ)": {"highest_filled": -9.13, "lowest_empty": -1.39}}, "dipole_e_Å": -0.15, "angles_deg": {"Si81–O85–Si61": 159}}, {"state": "the first arriving gas", "is": "a molecule of HF", "lengths_Å": {"F114–H115": 0.92}, "stiff_vibrations_per_cm": [4095], "bonded_neighbours_Å": {"F114": "H115 0.92", "H115": "F114 0.92"}, "bader_charges_e": {"F114": -0.72, "H115": 0.72}, "homo_lumo_gap_eV": {"r²SCAN+rVV10": 9.73, "HSE06-D3(BJ)": 10.74}}, {"state": "the second arriving gas", "is": "a molecule of HF", "lengths_Å": {"F116–H117": 0.92}, "stiff_vibrations_per_cm": [4095], "bonded_neighbours_Å": {"F116": "H117 0.92", "H117": "F116 0.92"}, "bader_charges_e": {"F116": -0.72, "H117": 0.72}, "homo_lumo_gap_eV": {"r²SCAN+rVV10": 9.73, "HSE06-D3(BJ)": 10.74}}, {"state": "the adsorbed complex", "is": "a minimum off the path, the lowest that was found with the gas whole, which may lie at another site", "energy_eV": -1.43, "lengths_Å": {"F116–H115": 4.64, "F114–H115": 0.96, "F116–H117": 0.98, "H117–O98": 1.48, "H115–O97": 1.57}, "stiff_vibrations_per_cm": [2930, 3178], "bonded_neighbours_Å": {"O97": "H101 0.97, Si73 1.65", "O98": "H102 0.98, Si74 1.64", "F114": "H115 0.96", "H115": "F114 0.96", "F116": "H117 0.98", "H117": "F116 0.98"}, "bader_charges_e": {"O97": -1.45, "O98": -1.47, "F114": -0.77, "H115": 0.75, "F116": -0.78, "H117": 0.74, "sum over the atoms from the gas": -0.07}, "gap_eV": {"r²SCAN+rVV10": 6.78, "HSE06-D3(BJ)": 7.93}, "dipole_e_Å": -0.52}, {"state": "the path's start", "is": "a minimum", "energy_eV": -0.88, "lengths_Å": {"Si81–F114": 4.34, "F116–H115": 1.6, "O85–H117": 1.79, "F114–H115": 0.95, "F116–H117": 0.94, "Si81–O85": 1.62}}, {"state": "saddle 1", "is": "a saddle", "energy_eV": -0.01, "lengths_Å": {"Si81–F114": 1.93, "F116–H115": 1.25, "O85–H117": 1.32, "F114–H115": 1.06, "F116–H117": 1.07, "Si81–O85": 1.78}, "angles_deg": {"H115–F114–Si81": 111, "O85–Si81–F114": 84, "F114–H115–F116": 159, "H117–F116–H115": 85, "F116–H117–O85": 161, "Si81–O85–H117": 108}, "imaginary_wavenumber_per_cm": 341, "stiff_vibrations_per_cm": [1315, 1808, 2257], "bonded_neighbours_Å": {"Si81": "F111 1.61, F112 1.65, F114 1.93, O78 1.65, O85 1.78, O57 2.01", "O85": "Si61 1.64, Si81 1.78", "F114": "H115 1.06, Si81 1.93", "H115": "F114 1.06, F116 1.25", "F116": "H117 1.07, H115 1.25", "H117": "F116 1.07"}, "bader_charges_e": {"Si81": 3.39, "O85": -1.6, "F114": -0.8, "H115": 0.74, "F116": -0.73, "H117": 0.7}, "gap_eV": {"r²SCAN+rVV10": 6.58, "HSE06-D3(BJ)": 7.72}, "dipole_e_Å": -0.33, "other_bonds_since_the_reactants": "O57–Si81 formed"}, {"state": "intermediate 1", "is": "a minimum", "energy_eV": -0.49, "lengths_Å": {"Si81–F114": 1.68, "F116–H115": 0.95, "O85–H117": 0.98, "F114–H115": 1.61, "F116–H117": 1.73, "Si81–O85": 1.99}, "other_bonds_since_the_reactants": "O57–Si81 formed"}, {"state": "saddle 2", "is": "a saddle", "energy_eV": -0.25, "lengths_Å": {"Si81–F114": 1.61, "F116–H115": 0.93, "O85–H117": 0.97, "F114–H115": 1.76, "F116–H117": 1.81, "Si81–O85": 2.7}, "angles_deg": {"H115–F114–Si81": 134, "O85–Si81–F114": 66, "F114–H115–F116": 146, "H117–F116–H115": 85, "F116–H117–O85": 159, "Si81–O85–H117": 94}, "imaginary_wavenumber_per_cm": 63, "stiff_vibrations_per_cm": [3596, 3835], "bonded_neighbours_Å": {"Si81": "F112 1.60, F111 1.60, F114 1.61, O78 1.62, O57 2.23", "O85": "H117 0.97, Si61 1.62", "F114": "Si81 1.61", "H115": "F116 0.93", "F116": "H115 0.93", "H117": "O85 0.97"}, "bader_charges_e": {"Si81": 3.38, "O85": -1.47, "F114": -0.87, "H115": 0.75, "F116": -0.74, "H117": 0.64}, "gap_eV": {"r²SCAN+rVV10": 6.55, "HSE06-D3(BJ)": 7.66}, "dipole_e_Å": -0.25, "other_bonds_since_the_reactants": "O57–Si81 formed"}, {"state": "the path's end", "is": "a minimum", "energy_eV": -0.96, "lengths_Å": {"Si81–F114": 1.56, "F116–H115": 0.95, "O85–H117": 0.97, "F114–H115": 5.08, "F116–H117": 1.96, "Si81–O85": 2.74}, "stiff_vibrations_per_cm": [3533, 3641], "bonded_neighbours_Å": {"Si81": "F114 1.56, F112 1.57, F111 1.59, O78 1.59", "O85": "H117 0.97, Si61 1.63", "F114": "Si81 1.56", "H115": "F116 0.95", "F116": "H115 0.95", "H117": "O85 0.97"}, "bader_charges_e": {"Si81": 3.39, "O85": -1.47, "F114": -0.86, "H115": 0.74, "F116": -0.77, "H117": 0.66}, "gap_eV": {"r²SCAN+rVV10": 6.62, "HSE06-D3(BJ)": 7.67}, "dipole_e_Å": -0.01}, {"state": "the surface after the step", "is": "a minimum", "lengths_Å": {"Si81–F114": 1.56, "O85–H117": 0.96, "Si81–O85": 2.72}, "stiff_vibrations_per_cm": [3817], "bonded_neighbours_Å": {"Si81": "F114 1.56, F112 1.57, F111 1.59, O78 1.59", "O85": "H117 0.96, Si61 1.64", "F114": "Si81 1.56", "H117": "O85 0.96"}, "bader_charges_e": {"Si81": 3.39, "O85": -1.44, "F114": -0.86, "H117": 0.63}, "gap_eV": {"r²SCAN+rVV10": 6.52, "HSE06-D3(BJ)": 7.59}, "band_edges_from_the_vacuum_eV": {"r²SCAN+rVV10": {"highest_filled": -8.02, "lowest_empty": -1.49}, "HSE06-D3(BJ)": {"highest_filled": -8.93, "lowest_empty": -1.35}}, "dipole_e_Å": 0.01}, {"state": "the leaving gas", "is": "a molecule of HF", "lengths_Å": {"F116–H115": 0.92}, "stiff_vibrations_per_cm": [4092], "bonded_neighbours_Å": {"H115": "F116 0.92", "F116": "H115 0.92"}, "bader_charges_e": {"H115": 0.72, "F116": -0.72}, "homo_lumo_gap_eV": {"r²SCAN+rVV10": 9.74, "HSE06-D3(BJ)": 10.74}}]}, "structures": {"about": "Positions in Å of the reacting groups and the atoms that hold them, with the vacuum along +z. The minima and saddles are r²SCAN+rVV10's. The slab is periodic in its plane, so two bonded atoms may be printed a cell apart.", "the path's start": "O57 5.22 11.17 11.48; Si61 7.40 14.16 11.84; O78 3.72 13.39 12.40; Si81 4.88 13.27 13.48; O85 6.38 13.44 12.91; F111 4.64 14.38 14.56; F112 4.83 11.90 14.25; F114 6.54 9.75 15.40; H115 6.84 10.61 15.12; F116 7.70 11.90 14.71; H117 7.37 12.37 13.96", "saddle 1": "O57 5.56 11.35 11.65; Si61 7.40 14.05 11.83; O78 4.04 13.28 12.28; Si81 5.00 12.39 13.28; O85 6.50 13.30 12.98; F111 4.74 13.12 14.69; F112 3.97 11.12 13.53; F114 6.16 11.17 14.23; H115 7.00 11.68 14.62; F116 7.83 12.60 14.80; H117 7.31 13.09 14.00", "saddle 2": "O57 5.36 11.26 11.61; Si61 7.47 14.29 11.80; O78 3.76 12.97 12.45; Si81 4.50 12.02 13.52; O85 6.39 13.86 12.93; F111 4.02 12.74 14.86; F112 3.84 10.57 13.60; F114 5.97 11.63 14.05; H115 7.12 12.42 15.12; F116 7.57 13.21 15.32; H117 6.78 13.86 13.83", "the path's end": "O57 5.12 10.81 11.69; Si61 7.52 13.94 11.83; O78 3.74 13.22 12.48; Si81 4.20 13.25 14.00; O85 6.62 12.92 12.75; F111 2.95 13.42 14.96; F112 4.84 11.90 14.48; F114 5.10 14.48 14.35; H115 8.08 10.40 14.83; F116 7.86 11.32 14.87; H117 7.10 12.39 13.41"}, "notes_on_the_results": {"doubts": ["The path's start lies 0.55 eV above the adsorbed complex. No path up to it was converged, so a higher saddle may lie there."]}, "run_times": ["r²SCAN+rVV10 relaxation, with the learned potential PET-MAD choosing the steps, 19 runs (111 to 117 atoms): 30 to 134 s each on 16 vCPUs (AMD EPYC, Intel Xeon).", "r²SCAN+rVV10 single point, with a search for lower electronic states, 24 runs (111 to 117 atoms): 40 to 417 s each on 16 vCPUs (AMD EPYC, Intel Xeon).", "search for the lowest product with the learned potential PET-MAD and D3(BJ), 3 runs (113 to 117 atoms): 393 to 879 s each on 16 vCPUs (AMD EPYC).", "r²SCAN+rVV10 relaxation of a molecule in the DFT code, with the learned potential PET-MAD choosing the steps, 2 runs (2 atoms): 11 to 20 s each on 8 vCPUs (AMD EPYC).", "r²SCAN+rVV10 single point of a molecule in the DFT code, with a search for lower electronic states, 2 runs (2 atoms): 13 to 17 s each on 8 vCPUs (AMD EPYC).", "relaxations with the learned potential PET-MAD and D3(BJ) (113 atoms): 721 s on 8 vCPUs (AMD EPYC).", "search for the step's paths with the learned potential PET-MAD and D3(BJ) (117 atoms): 4,203 s on 16 vCPUs (AMD EPYC).", "starts for a second search with the learned potential PET-MAD and D3(BJ) (117 atoms): 424 s on 8 vCPUs (AMD EPYC).", "searches for saddles and their ends with a learned potential, and not DFT (117 atoms): 157 s on one shared H100.", "single points on a second search's paths with the learned potential PET-MAD and D3(BJ) (117 atoms): 313 s on 4 vCPUs (AMD EPYC).", "r²SCAN+rVV10 search for saddles and their ends in the DFT code, with the learned potential PET-MAD choosing the steps (117 atoms): 980 s on 16 vCPUs (AMD EPYC).", "first guesses at the step's saddles with the learned potential PET-MAD and D3(BJ) (115 atoms): 394 s on 16 vCPUs (Intel Xeon).", "relaxations with a learned potential, and not DFT (115 atoms): 65 s on one shared H100.", "checks of the proposed structures with the learned potential PET-MAD and D3(BJ) (115 atoms): 40 s on 8 vCPUs (AMD EPYC).", "rev-vdW-DF2 single point, with a search for lower electronic states, 2 runs (113 to 115 atoms): 35 to 100 s each on 16 vCPUs (AMD EPYC, Intel Xeon).", "RPBE single point, with a search for lower electronic states, 2 runs (113 to 115 atoms): 25 to 26 s each on 16 vCPUs (AMD EPYC).", "HSE06-D3(BJ) single point, with a search for lower electronic states (115 atoms): 164 s on 16 vCPUs (AMD EPYC).", "ωB97M-V single point, with a search for lower electronic states (115 atoms): 884 s on 16 vCPUs (Intel Xeon 6975P-C).", "rev-vdW-DF2 single point of a molecule in the DFT code, with a search for lower electronic states, 2 runs (2 atoms): 8 to 9 s each on 8 vCPUs (AMD EPYC).", "RPBE single point of a molecule in the DFT code, with a search for lower electronic states, 2 runs (2 atoms): 5 to 6 s each on 8 vCPUs (AMD EPYC).", "HSE06-D3(BJ) single point of a molecule in the DFT code, with a search for lower electronic states, 2 runs (2 atoms): 12 to 14 s each on 8 vCPUs (AMD EPYC).", "ωB97M-V single point of a molecule in the DFT code, with a search for lower electronic states, 2 runs (2 atoms): 30 to 38 s each on 8 vCPUs (AMD EPYC).", "HSE06-D3(BJ) single point, with a search for lower electronic states (113 atoms): 15 s on one H100.", "ωB97M-V single point, with a search for lower electronic states (113 atoms): 27 s on one H100.", "rev-vdW-DF2 single points on 5 structures in the DFT code, with a search for lower electronic states (117 atoms): 150 s on 16 vCPUs (AMD EPYC).", "RPBE single points on 5 structures in the DFT code, with a search for lower electronic states (117 atoms): 99 s on 16 vCPUs (AMD EPYC).", "HSE06-D3(BJ) single points on 5 structures in the DFT code, with a search for lower electronic states (117 atoms): 68 s on one H200.", "ωB97M-V single points on 5 structures in the DFT code, with a search for lower electronic states (117 atoms): 185 s on one H200.", "r²SCAN+rVV10 force constants by finite differences in the DFT code, 6 runs (113 to 117 atoms): 647 to 1,350 s each on 16 vCPUs (AMD EPYC 9755).", "r²SCAN+rVV10 force constants by finite differences in the DFT code, 2 runs (2 atoms): 23 to 25 s each on 8 vCPUs (AMD EPYC).", "search for adsorbed complexes with the learned potential PET-MAD and D3(BJ), 2 runs (117 atoms): 671 to 689 s each on 16 vCPUs (Intel Xeon).", "single points of a molecule or a capped cluster in HSE06-D3(BJ), ωB97M-V, r²SCAN+rVV10, in a triple-zeta basis, in the DFT code, 10 runs (2 to 20 atoms): 3 to 16 s each on 8 vCPUs (AMD EPYC, AMD EPYC 9755, Intel Xeon).", "CCSD(T) of a molecule or a capped cluster in a triple-zeta basis, with MP2 in a quadruple-zeta one, in the DFT code, 4 runs (10 to 18 atoms): 35 to 45 s each on 16 vCPUs (AMD EPYC, AMD EPYC 9755).", "CCSD(T) of a molecule or a capped cluster in a triple-zeta basis, with MP2 in a quadruple-zeta one, in the DFT code, 2 runs (2 atoms): 3 to 4 s each on 8 vCPUs (AMD EPYC).", "CCSD(T) of a molecule or a capped cluster in a triple-zeta basis, with MP2 in a quadruple-zeta one, in the DFT code, 4 runs (20 atoms): 33 to 55 s each on 32 vCPUs (AMD EPYC)."]}